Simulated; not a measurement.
{"formula": "MgCd2ZnSe4", "space_group": "I-4", "property": "point defect", "of": {"defect": "N on Se's site"}, "method": {"name": "DD-RSH-CAM supercell at one k-point, with the atoms held where r²SCAN+rVV10 left them after a search in PBEsol, and corrected for its size", "program": "VASP 6.6.1, with our DFT code for the band gap and the permittivities, and pydefect 0.10.1 for the correction", "known_error": "Four deep acceptors' levels were 0.4 to 1.2 eV deeper than measured."}, "notes": ["Charges from +3 to −1 were calculated, in a supercell of 48 atoms whose images lie 11.1 Å apart. There, at one mean-value k-point, away from Γ, VASP relaxed 14 defect structures with PBEsol, and then, with r²SCAN+rVV10, the best at each charge that the defect held. A relaxation stops, often at its first step in the second functional, once it is predicted to gain under 4 meV more in the first or 8 meV in the second, and that gain is counted. One that runs out of steps may have up to 50 meV left. The size correction (after Kumagai and Oba) uses a static permittivity of 8.8.", "VASP then ran DD-RSH-CAM on four of the defect's structures and on the perfect cell, with the atoms held. Those are the states that were stable in r²SCAN or might become so, and the hybrid hasn't tested any other charge. The valence-band top is the perfect cell's highest level, moved by r²SCAN's step from its k-point to the true top, and the gap of 2.9 eV is DD-RSH-CAM's by our DFT code. DD-RSH-CAM's share of exact exchange falls from 100% at short range to 17% at long range, which is the inverse of the crystal's electronic permittivity, and is half way between at 0.4 Å.", "Only the nearest neighbours are listed, so longer bonds may be left out.", "The remaining notes are on the crystal's structure and ground state.", "The gap in r²SCAN+rVV10 is typically 20 to 30% too narrow, by our tests."], "caution": "Some of these results are doubtful; see the notes after them.", "structure": {"cell": {"a": 5.946, "c": 11.843}, "sites": [["Mg", "2a", 0, 0, 0], ["Cd", "2b", 0, 0, 0.5], ["Cd", "2c", 0, 0.5, 0.25], ["Zn", "2d", 0, 0.5, 0.75], ["Se", "8g", 0.2299, 0.2579, 0.8716]], "relaxed_in": "r²SCAN+rVV10", "starting_structure": "a calculated one from the Open Quantum Materials Database"}, "values": {"host_band_gap_eV": 2.85, "stable_charges": [1, -1], "further_charges_may_be_stable": true, "transition_levels": [{"charges": "+1/-1", "above_valence_band_eV": 0.8, "below_conduction_band_eV": 2.05}]}, "ground_state": {"method": "r²SCAN+rVV10", "program": "our DFT code", "energy_above_hull_meV_per_atom": 12, "magnetic_order": "none"}, "notes_on_the_results": {"notes": ["As the Fermi level rises through the gap, the defect's charge goes from +1 to −1. (+1/−1) lies 0.80 eV above the valence-band top and 2.05 eV below the conduction-band bottom. It takes more than one electron at once, but there the charge 0 lies 0.03 eV higher, so near that a negative U isn't shown.", "Counting from the valence-band top, the study from r²SCAN+rVV10's energies, in HSE06's gap of 2.2 eV, has (+1/0) unsettled at 0.09 eV; (0/−1) at 0.36 eV. That puts (0/−1) 1.86 eV below HSE06's conduction-band bottom. That study's energy at a charge of 0 isn't plain r²SCAN's, whose self-interaction tends to spread a carrier. The trapped hole's energy is taken from its orbital, as calculated in the same structure without that carrier.", "At a charge of −1, it has 1 Zn at 1.94 Å, 1 Mg at 2.01 Å and 2 Cd at 2.20 Å, where Se had 1 Zn at 2.45 Å, 1 Mg at 2.56 Å and 2 Cd at 2.64 Å. At a charge of +1, it has 1 Zn at 1.99 Å, 1 Se at 2.00 Å, 1 Mg at 2.07 Å and 1 Cd at 2.25 Å, where Se had 1 Zn at 2.45 Å, 1 Mg at 2.56 Å and 2 Cd at 2.64 Å (of which 1 Cd is now 4.39 Å away), and lies 1.1 Å off the site, and one Se atom has moved 1.0 Å towards the defect's site.", "At a charge of 0, DD-RSH-CAM leaves a force of 0.7 eV/Å, net of any in the perfect cell, on an atom of a localised state that misses being stable by 0.03 eV, so that state might gain up to some tenths of an eV by relaxing. With self-interaction taken out, the study in r²SCAN traps a hole 0.36 eV from the valence-band top, at a charge of 0. Methods can differ by half an eV or more on such a carrier, even on one structure."]}, "run_times": {"this_property": ["Our DFT code, r²SCAN DFPT permittivity and Born charges with their ground state (8 atoms, 75 k-points, further k-points of its own for the field's response): 2.8 min on 4 vCPUs (Intel Xeon Platinum 8375C).", "Our DFT code, RPA@r²SCAN dielectric matrix at one q-point with its ground state (8 atoms, 4 k-points, 873 empty bands, 150 eV screening cutoff): 25 s on 16 vCPUs (AMD EPYC).", "Our DFT code, DD-RSH-CAM single point (8 atoms, 4×4×4 k-mesh): 55 s on 16 vCPUs (AMD EPYC).", "Our DFT code, r²SCAN single point, 2 runs (8 atoms): 6 s (4×4×4 k-mesh) and 14 s (200 k-points) on 4 vCPUs.", "Our DFT code, r²SCAN single point with band energies, 3 runs (8 atoms): from 11 s (4×4×4 k-mesh, bands at 62 k-points) to 14 s (5×5×5 k-mesh, bands at 4 k-points) on 4 vCPUs, summing to 39 s.", "Our DFT code, HSE06 single point (8 atoms, 4×4×4 k-mesh): 39 s on 16 vCPUs (AMD EPYC).", "Our DFT code, r²SCAN DFPT Γ-point phonons, permittivity and Born charges with their ground state (8 atoms, 75 k-points, further k-points of its own for the field's response): 43 s on 16 vCPUs (AMD EPYC).", "pydefect, finite-size charge corrections, 21 runs: 2 to 3 s each on 4 vCPUs, summing to 44 s.", "Its runs, timed or not, include those on the perfect crystal, and the semilocal search for the defect's structures."]}}